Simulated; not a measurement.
{"property": "core-level binding energies and their shifts (XPS)", "surface": "Si(100)-(2×1), with one F on each dimer atom", "species": "AlMe3 (trimethylaluminium), after a reaction on the surface. It is split into C2H6AlF (with F from the slab, bonded to the surface's F) and CH3 (bonded to the surface's Si). Within the adsorbate 1 Al–C bond opened. Within the slab 1 Si–F bond opened.", "structure_from": "r²SCAN+rVV10 in our DFT code relaxed it, after a search with a learned potential. That search was for the whole adsorbate and met this product on the way, so other products may lie lower, and the barrier to it wasn't calculated. In that functional it lies at -2.27 eV from the clean slab and the free adsorbate.", "series": ["Core levels of the products of the adsorption of the methylaluminium chlorides on Si(100)-(2×1), with one F on each dimer atom, changing the number of Cl", "Core levels of the products of the adsorption of compounds of Al on Si(100)-(2×1), with one F on each dimer atom, changing the ligands", "Core levels of the products of the adsorption of the compounds MMe3 on Si(100)-(2×1), with one F on each dimer atom, changing the central atom M", "Core levels of the products of the adsorption of AlMe3 on Si(100), changing how the surface is ended"], "slab": "The slab was cut from the bulk crystal, with 7 atomic layers and an H-capped back. The lowest 2 layers and their H are held. Here its cell has 56 Si, 25 H, 8 F, Al and 3 C in all, on 1.18 nm², which makes 0.85 of the added species per nm².", "definition": "A binding energy is the energy that takes one electron out of that atom's core shell, with the other electrons relaxed and the nuclei held, as in the main line of an X-ray photoelectron spectrum (XPS). It counts from the clean face's vacuum level, with the substrate's own lines held where they are on the clean face, as spectra are aligned in practice. A measured spectrum counts from the sample's Fermi level, and so lies several eV lower, so it's the distances between the lines here, the substrate's included, that compare with one. A shift is this line less the other, so that a positive one is a higher binding energy. Its initial-state part is the change in the depth of the shell's Kohn–Sham level without a hole, and its final-state part is the rest, which is negative where the hole is better screened. Satellites, multiplets and vibrations are left out.", "method": "Plane-wave PAW DFT in VASP 6.6.1, in r²SCAN, HSE06 and PBEsol, all on that one structure, with a cutoff of 450 eV, real-space projectors, Gaussian smearing of 0.05 eV, a shifted 2×2 mesh, and the Coulomb kernel cut off across the vacuum. The PAW files are Si_GW, H, F, Al_GW and C. Each energy is the difference of two self-consistent total energies, with and without the hole (ΔSCF). The hole is spherical and has no spin, and the rest of the core is frozen. The runs have no spin. The electron leaves the slab. Our own classical correction turns the thin slab, with a hole in every cell, into a thick solid with one hole. It treats the hole as a charge in a layered dielectric (after Komsa and Pasquarello, Phys. Rev. Lett. 110, 095505, 2013), whose permittivity is the slab's own answer to a field in r²SCAN. With a hole the bands' fillings are held, with few or no empty bands, so VASP's warnings of too few bands and of their order are expected. The energy is minimised until a step gains under 3 meV, or for at most 16 steps (twice, if those still gain over 30), in PBEsol from the ground state's orbitals, and then in each other functional from the last one's. That aims at the state which grows out of the ground state, though where the hole pulls an empty level down, electrons can drift into it. HSE06 took one point of that mesh, plus r²SCAN's change from there to the whole mesh. Charges are Bader's, from critic2, and count the hole's own. They're only a rough guide to a shift, since a hole makes its atom's basin swell, and the border between two atoms of one element moves easily. So a species' gain of Bader electrons overstates what the hole draws from the slab, most of all where its atom is bonded to the surface. A bond here is a distance within about 0.4 Å of the sum of two covalent radii. For H that is 0.3 Å, so a line's fragment may be named without an H that bridges to the surface.", "scale": "The calculation gives only differences, so each functional is made to match one measured line of each element, which no shift depends on: Al 2p3/2 at 72.7 eV from the Fermi level in aluminium (as given by Preobrajenski et al., 2021), with HSE06 made to match r²SCAN on AlCl3 gas instead; C 1s at 290.84 eV in CH4 gas (as given by Wang and Chong, 2025); Si 2p3/2 at 107.1 eV in SiH4 gas (our estimate from the 107.3 eV that Ozaki et al., 2016 give for Si 2p, which we take for the doublet's centre); F 1s at 694.31 eV in HF gas (as given by Beach, 1985). ", "known_errors": "Our lab check was on bare and ended faces of Si, Ge, diamond and SiC, small organic molecules on Si and Ge, and bare III–V faces. r²SCAN missed 31 measured shifts between two lines of one element in one sample by 0.12 eV on average, or 25% of their mean size (HSE06 by 0.12 eV and PBEsol by 0.14 eV), and by 0.6 at most, and had the right sign in 24 of the 25 of 0.2 eV or more. It missed 6 distances between lines of unlike elements by 0.17 eV on average, or 0.06% (HSE06 by 0.16 eV and PBEsol by 0.24 eV), and by 0.3 at most. In a change of those from one species or surface to another it missed by 0.23 eV, or 25% of the changes' mean size. That met our own marks. It had no case like this one, with such a species on this sort of substrate, so these values' errors may be larger. The scale of Al is set in a metallic crystal, and carries over to other materials less well. On such scales r²SCAN's binding energies of gases were off from measurements by -0.1 to +0.1 eV for Sn, -1.2 to -0.3 eV for Ti, -1.1 to -0.3 eV for Cr, +0.3 to +0.4 eV for Fe and +0.2 to +0.9 eV for Co (at most 0.3%), and no other element was tested. A distance between such a line and another element's has that error too, and shifts between like compounds should be surer. On the molecules by which we chose the PAW files, r²SCAN's shifts differed on average from those of all-electron PySCF, whose whole core relaxes, by 0.15 eV for Al (6%; 6 molecules; 0.09 eV in the final-state part alone), 0.05 eV for C (1%; 10 molecules; 0.03 eV in the final-state part alone), 0.18 eV for Si (7%; 6 molecules; 0.11 eV in the final-state part alone) and 0.03 eV for F (3%; 8 molecules; 0.01 eV in the final-state part alone). In tests on a few insulators and semiconductors, a line moved by 0.03 eV on average and 0.16 at most with the holes twice as far apart, at the same coverage (21 holes, in PBEsol); by 0.03 eV on average and 0.10 at most with a thicker slab (9 holes, in PBEsol); by 0.01 eV on average and 0.08 at most with a finer k-mesh (15 holes, in PBEsol); by 0.03 eV on average and 0.13 at most with a cutoff of 600 eV and exact projectors (9 holes, in r²SCAN). No shift of a surface species from a free molecule was checked against measurements, and such a one also has the error of the face's vacuum level. The lines are for this coverage, and include the field of the species in the other cells. In three PBEsol tests outside metals, a quarter of the coverage moved a line by 0.14 to 0.37 eV, or 14 to 27% of the species' change to the vacuum level. A line also depends on its structure: bonds 0.02 Å shorter moved one molecule's Hf 4f by 0.22 eV.", "substrate": {"about": "Its own lines are of a hole on one atom near the clean slab's middle, which is only 6 Å under its outermost atoms, moved by their initial-state shifts to the mean of that element's atoms there.", "binding_energy_eV": {"Si 2p3/2": {"r²SCAN": 105.54, "HSE06": 105.72, "PBEsol": 105.63}}, "standard_deviation_of_those_atoms'_levels_in_r²SCAN_eV": {"Si": 0.11}, "electronic_permittivity_in_the_slab's_middle_in_r²SCAN": 11.2, "change_of_the_vacuum_level_from_the_clean_face's_in_r²SCAN_eV": -0.68}, "lines": [{"line": "Al 2p3/2", "atom": "Al1", "which_is": "Al in C2H6Al, bonded to 2 C, and to 2 F of the surface", "atoms_like_it_with_itself": 1, "bond_lengths_ang": {"C": [1.94, 1.94], "surface F": [1.72, 2.02]}, "height_over_the_clean_face's_outermost_heavy_atom_ang": 0.6, "binding_energy_eV": {"r²SCAN": 79.7, "HSE06": 79.7, "PBEsol": 79.52}, "shifts": [{"from": "free AlMe3's Al bonded to 3 C", "eV": {"r²SCAN": 0.36, "HSE06": 0.4, "PBEsol": 0.21}, "initial-state_part_in_r²SCAN_eV": 1.6, "final-state_part_in_r²SCAN_eV": -1.24}], "in_r²SCAN": {"bader_charge_without_and_with_the_hole_e": [2.35, 2.55], "species'_gain_of_bader_electrons_with_the_hole": 0.21, "correction_for_the_hole's_images_already_included_eV": 2.95}}, {"line": "C 1s", "atom": "C2", "which_is": "C in CH3, bonded to 3 H, and to Si of the surface", "atoms_like_it_with_itself": 1, "bond_lengths_ang": {"H": [1.09, 1.09, 1.09], "surface Si": [1.88]}, "height_over_the_clean_face's_outermost_heavy_atom_ang": 0.3, "binding_energy_eV": {"r²SCAN": 289.94, "HSE06": 290.01, "PBEsol": 289.93}, "shifts": [{"from": "free AlMe3's C bonded to 3 H and Al", "eV": {"r²SCAN": 0.48, "HSE06": 0.53, "PBEsol": 0.39}, "initial-state_part_in_r²SCAN_eV": 2.39, "final-state_part_in_r²SCAN_eV": -1.91}], "in_r²SCAN": {"bader_charge_without_and_with_the_hole_e": [-0.77, -1.44], "species'_gain_of_bader_electrons_with_the_hole": 0.29, "correction_for_the_hole's_images_already_included_eV": 2.73}}, {"line": "C 1s", "atom": "C3", "which_is": "C in C2H6Al, bonded to 3 H and Al", "atoms_like_it_with_itself": 2, "bond_lengths_ang": {"H": [1.09, 1.09, 1.1], "Al": [1.94]}, "height_over_the_clean_face's_outermost_heavy_atom_ang": 0.9, "binding_energy_eV": {"r²SCAN": 288.95, "HSE06": 289.01, "PBEsol": 288.97}, "shifts": [{"from": "free AlMe3's C bonded to 3 H and Al", "eV": {"r²SCAN": -0.51, "HSE06": -0.47, "PBEsol": -0.57}, "initial-state_part_in_r²SCAN_eV": 0.9, "final-state_part_in_r²SCAN_eV": -1.41}], "in_r²SCAN": {"bader_charge_without_and_with_the_hole_e": [-0.64, -1.37], "species'_gain_of_bader_electrons_with_the_hole": 0.1, "correction_for_the_hole's_images_already_included_eV": 2.95}}, {"line": "Si 2p3/2", "atom": "Si4", "which_is": "surface Si bonded to 3 Si, and to C of the species", "atoms_like_it_with_itself": 1, "bond_lengths_ang": {"Si": [2.35, 2.36, 2.41], "species C": [1.88]}, "height_over_the_clean_face's_outermost_heavy_atom_ang": -1.5, "binding_energy_eV": {"r²SCAN": 105.69, "HSE06": 105.84, "PBEsol": 105.75}, "shifts": [{"from": "the substrate's own line", "eV": {"r²SCAN": 0.14, "HSE06": 0.12, "PBEsol": 0.12}, "initial-state_part_in_r²SCAN_eV": -0.14, "final-state_part_in_r²SCAN_eV": 0.28}], "in_r²SCAN": {"bader_charge_without_and_with_the_hole_e": [0.84, -0.68], "correction_for_the_hole's_images_already_included_eV": 2.43}}, {"line": "F 1s", "atom": "F5", "which_is": "surface F bonded to Al of the species", "atoms_like_it_with_itself": 1, "bond_lengths_ang": {"species Al": [1.72]}, "height_over_the_clean_face's_outermost_heavy_atom_ang": -1.0, "binding_energy_eV": {"r²SCAN": 690.68, "HSE06": 690.62, "PBEsol": 690.58}, "in_r²SCAN": {"bader_charge_without_and_with_the_hole_e": [-0.88, -0.07], "correction_for_the_hole's_images_already_included_eV": 2.65}}, {"line": "F 1s", "atom": "F6", "which_is": "surface F bonded to Si, and to Al of the species", "atoms_like_it_with_itself": 1, "bond_lengths_ang": {"Si": [1.68], "species Al": [2.02]}, "height_over_the_clean_face's_outermost_heavy_atom_ang": 0.0, "binding_energy_eV": {"r²SCAN": 692.96, "HSE06": 692.91, "PBEsol": 692.78}, "in_r²SCAN": {"bader_charge_without_and_with_the_hole_e": [-0.9, -0.11], "correction_for_the_hole's_images_already_included_eV": 2.67}}], "agreement_of_the_functionals": {"shifts_whose_sign_they_agree_on": 4, "shifts_whose_sign_they_disagree_on": 0, "their_mean_span": "0.11 eV, or 31% of the shifts' mean size"}, "clean_face's_top_atoms'_binding_energies_in_r²SCAN_eV": ["F bonded to Si, 0.0 Å deep: 691.65", "Si bonded to F and 3 Si, 1.5 Å deep: 106.64", "Si bonded to 4 Si, 2.7 Å deep: 105.44"], "structure": {"about": "In Å, with z along the outward normal. The atoms with lines are numbered, and the rest of the species and the slab's nearest atoms follow.", "cell_ang": [[10.872, 0.0, 0.0], [0.0, 10.872, 0.0], [0.0, 0.0, 24.0]], "atoms": ["Al1 0.00 0.00 0.00", "C2 4.24 1.09 -0.33", "C3 -1.14 -1.55 0.22", "Si4 4.70 0.63 -2.09", "F5 0.62 0.20 -1.59", "F6 -1.39 1.34 -0.59", "C 0.93 0.96 1.40", "H 0.27 1.15 2.25", "H 1.31 1.93 1.07", "H 1.78 0.39 1.79", "H 5.11 1.50 0.20", "H 3.45 1.84 -0.33", "H 3.89 0.21 0.21", "H -1.52 -1.95 -0.73", "H -0.61 -2.37 0.70", "H -2.02 -1.34 0.83", "Si -1.73 1.65 -2.21", "Si 2.96 -0.33 -3.35", "Si 5.64 2.38 -3.37", "Si 6.39 -1.09 -2.14", "F 6.70 -1.48 -0.61", "F 1.85 -1.84 -0.55", "F 1.44 3.88 -0.67", "F -1.06 -4.62 -0.60", "Si 2.09 -2.14 -2.13", "Si 0.11 2.50 -3.38", "F 7.05 3.69 -0.66", "Si 1.53 1.07 -4.61", "Si 7.43 3.33 -2.18", "Si 0.23 -3.04 -3.29", "Si -2.62 -0.22 -3.32", "Si -0.67 -4.89 -2.14", "Si 4.25 -1.62 -4.83", "Si 6.97 1.09 -4.82"]}, "run_times": ["the ground state of a slab in VASP, in PBEsol and then r²SCAN, with its answer to a field (93 atoms): 500 s on 16 vCPUs (Intel Xeon).", "the ground state of a slab in VASP, in PBEsol and then r²SCAN and then HSE06 (93 atoms): 656 s on 16 vCPUs (AMD EPYC).", "a core hole of a slab in VASP, in PBEsol and then r²SCAN, 6 runs (93 atoms): 288 to 444 s each on 16 vCPUs (AMD EPYC, Intel Xeon).", "a core hole of a slab in VASP, in PBEsol and then r²SCAN and then HSE06, 6 runs (93 atoms): 365 to 579 s each on 16 vCPUs (AMD EPYC, Intel Xeon)."]}